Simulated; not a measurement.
{"series": "A surface atom desorbs with its end groups (the surface: Si(100)-(2×1), with one F on each dimer atom; the site: 1; the atom's end groups: F₂; the atom's bonds to the solid: 2; the earlier steps: 1 × F₂; what leaves with it: F₂)", "what_changes": "the reacting element", "about": "These values are gathered from the members' own records, and the series may have further members that aren't given here. A pair of members is compared in the methods that have both. The methods disagree on it if two put it in opposite orders, each by more than any stated margin, and it's otherwise too close to tell if one is within that margin. Signs are counted likewise. A percentage is null where the mean size is within the margin. Agreement between methods doesn't show that they're right.", "quantities": [{"quantity": "the reaction energy, in eV", "methods_and_checks": ["Plane-wave PAW DFT on slabs in VASP 6.6.1, with no zero-point terms. A learned potential proposed the structures, r²SCAN+rVV10 converged them, and any other method is a single point on those. Against seven measured activation energies of eliminations from silanes, halodisilanes and germanes in the gas, r²SCAN+rVV10 with zero-point terms was off by 0.18 eV on average (8%), and missed our mark on the changes between like reactions (0.28 eV off, or about 100% of their mean size). On those molecules ωB97M-V (7%) and CCSD(T) (5%) met our marks. Taking SiF₂, SiCl₂, GeCl₂ or GeBr₂ out of a whole dimer on a perfect (100) terrace needed about twice the energy that their measured desorption temperatures imply (2.1 eV or 93% more, for an assumed prefactor of 10¹⁴ per second), which missed our mark, so a real face probably loses them by another route. These checks, and any counts of repeated searches, are from calculations in our DFT code, another code. The quickest 26 of 28 steps that were searched afresh in both codes had the same sort of outcome, though in one a search found only a part of the path. Their r²SCAN+rVV10 barriers and other energies differed by a mean 0.018 eV (under 2%), and by at most 0.05 eV but for two reaction energies (0.13 and 0.28 eV), whose searches probably found different products. The other 2 weren't compared. RPBE has no dispersion term, so can put a state that dispersion binds, as it does a large adsorbed molecule, far too high. The methods' agreement is therefore also counted without it. A value “on a cluster” is a hybrid's on the slab, corrected to the named method on a cluster that is cut from it, and so isn't independent of that hybrid's."], "members": [{"member": "C", "r²SCAN+rVV10": 3.57, "HSE06-D3(BJ)": 3.37, "rev-vdW-DF2": 3.24, "RPBE": 2.48, "ωB97M-V on a cluster": 3.45}, {"member": "Sn", "note": "Its own record lists a doubt.", "r²SCAN+rVV10": 2.16, "HSE06-D3(BJ)": 2.21, "rev-vdW-DF2": 1.52, "RPBE": 0.62, "ωB97M-V on a cluster": 2.21}], "agreement": {"margin": 0.03, "all methods but RPBE and ωB97M-V on a cluster": {"on_each_member's_sign": {"agree": 2, "disagree": 0}, "on_each_pair's_order": {"agree": 1, "disagree": 0}}, "all methods": {"on_each_member's_sign": {"agree": 2, "disagree": 0}, "on_each_pair's_order": {"agree": 1, "disagree": 0}}, "HSE06-D3(BJ) against r²SCAN+rVV10": {"on_each_member's_sign": {"agree": 2, "disagree": 0}, "on_each_pair's_order": {"agree": 1, "disagree": 0}, "mean_difference": -0.075, "mean_absolute_difference_as_percent_of_the_mean_size": 4.4, "mean_absolute_difference_in_changes_between_members_as_percent_of_their_mean_size": 17.7}, "rev-vdW-DF2 against r²SCAN+rVV10": {"on_each_member's_sign": {"agree": 2, "disagree": 0}, "on_each_pair's_order": {"agree": 1, "disagree": 0}, "mean_difference": -0.485, "mean_absolute_difference_as_percent_of_the_mean_size": 16.9, "mean_absolute_difference_in_changes_between_members_as_percent_of_their_mean_size": 22.0}, "RPBE against r²SCAN+rVV10": {"on_each_member's_sign": {"agree": 2, "disagree": 0}, "on_each_pair's_order": {"agree": 1, "disagree": 0}, "mean_difference": -1.31, "mean_absolute_difference_as_percent_of_the_mean_size": 45.9, "mean_absolute_difference_in_changes_between_members_as_percent_of_their_mean_size": 31.9}, "ωB97M-V on a cluster against r²SCAN+rVV10": {"on_each_member's_sign": {"agree": 2, "disagree": 0}, "on_each_pair's_order": {"agree": 1, "disagree": 0}, "mean_difference": -0.035, "mean_absolute_difference_as_percent_of_the_mean_size": 3.0, "mean_absolute_difference_in_changes_between_members_as_percent_of_their_mean_size": 12.1}}}]}